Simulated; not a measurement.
{"material": "amorphous B₅₂Si₃₅Ca₁₃ oxide", "family": "silicate glasses and oxynitrides", "design": {"base": "B", "second": "Ca", "second_percent": 13, "third": "Si", "third_percent": 35, "fourth": null, "fourth_percent": 0, "nitrogen": 0}, "nominal_atomic_percent": {"B": 19.92, "Ca": 4.98, "O": 61.69, "Si": 13.41}, "method": "One cell of this glass, which learned potentials quenched from the melt and DFT then relaxed. One cell's values scatter about the glass's. Springs kept the hot anions from pairing. So fast a quench leaves more disorder than a real glass has, and the composition may really crystallise or unmix. VASP then calculated the cells in r²SCAN+rVV10 at one k-point, without spin. A cell counts as relaxed if no force is over 0.15 eV/Å. A learned potential proposes how the ions follow a strain or a field, and directions in which it slides are pinned. That can leave one cell's modulus a fifth too high. The moduli are Voigt's averages, an upper bound. Neighbours are counted within 1.32 times the cation's usual distance to its three nearest anions, and their means are over the cations. The mean bond length averages each kind of bond's median. The formation energy is from the elements' crystals and molecules, whose runs had their own cutoff and k-meshes, with no correction. The electrons' responses are plain r²SCAN's. The spectrum is of independent electrons on a finer mesh, with the empty bands raised by HSE06's shift. Tauc's line is fitted where α is 30,000 to 200,000 per cm, and no gap is given where it ends well below the cells' lowest transitions. The index is at 633 nm, from ε∞ in a finite field, with that spectrum's dispersion.", "check_against_measurements": {"summary": "Against measurements on dense films and bulk glasses of oxides and oxynitrides, this method's mean error, and its root-mean-square error in a change, were: density 1% low and 5% (45 cases); Young's modulus 18% low and 21% (29 cases); index 1% high and 3% (34 cases); dielectric constant κ 3% low and 37% (76 cases); Tauc gap 13% low and 23% (31 cases, and 1 with no value). Over amorphous materials of all sorts, they were 1% high and 2% for 50 bond lengths, and 1% high and 13% for 53 coordination numbers. No formation energy or thermal conductivity was compared.", "properties": {"density": {"bar": "met", "least_change_taken_as_resolved": "12%"}, "Young's modulus": {"bar": "missed, with an error in a change of 21% (23% among films), against a bar of 11% and 64% for predicting no change", "least_change_taken_as_resolved": "26%"}, "refractive index": {"bar": "missed, with an error in a change of 4.1% among films, against a bar of 3.5% and 19% for predicting no change", "least_change_taken_as_resolved": "7%"}, "dielectric constant κ": {"bar": "missed, with an error in a change of 37% (45% among films), against a bar of 15% and 90% for predicting no change", "least_change_taken_as_resolved": "57%"}, "Tauc gap": {"bar": "missed, with an error in a change of 23%, against a bar of 9% and 39% for predicting no change", "least_change_taken_as_resolved": "26%"}, "mean bond length": {"bar": "missed, with an error in a change of 2.7% among films, against a bar of 2% and 22% for predicting no change", "least_change_taken_as_resolved": "4%"}, "mean coordination number": {"bar": "missed, with an error in a change of 13% (15% among films), against a bar of 10% and 69% for predicting no change", "least_change_taken_as_resolved": "17%"}}}, "atoms_in_the_cell": {"B": 20, "Ca": 5, "O": 61, "Si": 13}, "density_g_per_cm3": 2.106, "youngs_modulus_gpa": 37.225, "mean_coordination": 3.842, "mean_bond_length_angstrom": 1.691, "formation_energy_ev_per_atom": -2.79, "bulk_modulus_gpa": 26.259, "shear_modulus_gpa": 14.728, "failures": [], "structure_from_the_learned_potential": {"cubic_cell_side_angstrom": 11.113, "positions_angstrom": {"B": [[3.441, 6.411, 1.899], [0.872, 9.634, 5.656], [2.065, 8.234, 7.371], [3.821, 1.951, 1.513], [0.958, 10.174, 0.963], [10.274, 0.231, 6.229], [9.873, 10.082, 0.015], [0.522, 4.09, 7.327], [10.111, 8.399, 4.366], [9.17, 3.005, 3.531], [1.908, 7.048, 0.904], [8.869, 6.755, 5.672], [6.589, 8.672, 6.746], [5.403, 7.921, 1.679], [10.126, 9.689, 2.325], [0.162, 2.416, 8.951], [0.591, 3.018, 3.65], [6.991, 6.284, 2.105], [5.055, 3.263, 4.81], [0.662, 0.721, 4.493]], "Ca": [[9.048, 9.368, 7.815], [4.172, 10.453, 10.882], [6.907, 9.362, 3.583], [2.769, 3.717, 10.762], [3.048, 9.75, 3.056]], "O": [[7.619, 0.819, 8.967], [10.415, 3.375, 3.903], [0.173, 8.544, 4.953], [2.553, 5.838, 0.754], [6.936, 5.836, 3.384], [1.995, 9.078, 6.335], [9.306, 9.805, 1.247], [1.506, 5.922, 9.258], [5.605, 2.037, 4.622], [1.799, 4.49, 7.025], [5.482, 6.792, 9.165], [8.967, 2.128, 2.505], [5.331, 8.099, 6.742], [9.513, 9.33, 3.502], [6.773, 0.649, 2.774], [0.348, 9.87, 2.219], [6.59, 2.945, 1.45], [7.308, 5.465, 1.06], [4.951, 9.14, 1.903], [4.14, 1.05, 2.53], [10.175, 1.595, 9.218], [2.25, 10.34, 0.956], [0.203, 2.8, 7.564], [10.573, 0.955, 5.132], [1.426, 4.053, 3.42], [2.747, 7.017, 7.237], [9.003, 10.146, 10.072], [4.712, 6.778, 1.397], [8.099, 3.573, 4.141], [1.098, 1.727, 3.67], [6.197, 4.377, 8.256], [5.838, 4.312, 5.209], [1.364, 10.694, 4.716], [0.992, 7.622, 0.058], [8.451, 5.523, 8.729], [5.049, 10.503, 4.289], [10.337, 7.19, 9.226], [6.882, 8.855, 8.159], [1.026, 2.86, 9.818], [8.406, 3.009, 7.785], [9.319, 7.27, 4.507], [7.47, 8.985, 5.81], [1.342, 8.463, 8.544], [10.696, 5.091, 7.439], [8.06, 0.994, 0.424], [2.47, 7.605, 2.021], [4.171, 9.098, 9.089], [10.953, 10.226, 6.584], [3.729, 3.457, 4.561], [3.4, 3.242, 1.907], [6.324, 10.286, 10.697], [3.712, 4.867, 8.692], [0.09, 10.266, 10.982], [9.37, 7.225, 6.888], [7.699, 3.645, 10.293], [5.3, 4.548, 10.703], [3.841, 1.684, 0.224], [8.016, 5.702, 5.737], [3.516, 5.606, 3.051], [6.796, 7.646, 1.918], [9.165, 0.545, 6.983]], "Si": [[7.232, 4.835, 4.606], [0.813, 7.35, 9.589], [7.708, 4.098, 8.732], [8.877, 1.532, 8.256], [3.035, 4.104, 3.255], [5.328, 0.782, 3.621], [5.204, 5.231, 9.198], [5.3, 8.259, 8.427], [7.601, 11.072, 10.361], [9.742, 6.182, 8.093], [6.705, 4.143, 0.359], [7.579, 1.668, 1.782], [2.463, 5.617, 7.971]]}}, "structure_relaxed_by_dft": {"cubic_cell_side_angstrom": 11.149, "positions_angstrom": {"B": [[3.47, 6.413, 1.874], [0.853, 9.634, 5.654], [2.109, 8.278, 7.355], [3.831, 1.943, 1.485], [0.967, 10.155, 0.986], [10.313, 0.218, 6.28], [9.9, 10.101, 0.04], [0.54, 4.186, 7.317], [10.12, 8.371, 4.407], [9.171, 3.012, 3.577], [1.963, 7.074, 0.86], [8.817, 6.769, 5.719], [6.607, 8.737, 6.763], [5.448, 7.921, 1.698], [10.157, 9.661, 2.349], [0.141, 2.519, 8.982], [0.568, 3.01, 3.643], [7.015, 6.263, 2.136], [5.025, 3.252, 4.815], [0.635, 0.712, 4.504]], "Ca": [[9.08, 9.397, 7.874], [4.18, 10.478, 10.924], [6.919, 9.399, 3.589], [2.815, 3.721, 10.764], [3.06, 9.734, 3.083]], "O": [[7.646, 0.826, 9.031], [10.432, 3.371, 3.905], [0.152, 8.515, 4.991], [2.608, 5.86, 0.698], [6.923, 5.782, 3.4], [2.011, 9.117, 6.311], [9.331, 9.824, 1.275], [1.53, 5.965, 9.238], [5.564, 2.022, 4.611], [1.856, 4.495, 7.066], [5.552, 6.883, 9.246], [8.937, 2.144, 2.546], [5.361, 8.126, 6.793], [9.535, 9.302, 3.525], [6.761, 0.641, 2.773], [0.35, 9.805, 2.231], [6.582, 2.942, 1.447], [7.333, 5.461, 1.075], [4.991, 9.143, 1.922], [4.143, 1.036, 2.504], [10.196, 1.681, 9.263], [2.259, 10.347, 0.986], [0.121, 2.931, 7.602], [10.609, 0.97, 5.196], [1.412, 4.038, 3.382], [2.787, 7.056, 7.219], [9.029, 10.181, 10.129], [4.762, 6.773, 1.407], [8.12, 3.569, 4.236], [1.072, 1.714, 3.676], [6.285, 4.511, 8.294], [5.813, 4.287, 5.246], [1.312, 10.696, 4.693], [1.05, 7.659, 0.014], [8.646, 5.46, 8.826], [5.039, 10.517, 4.285], [10.417, 7.271, 9.204], [6.896, 8.971, 8.184], [1.033, 2.953, 9.83], [8.383, 3.0, 7.806], [9.315, 7.249, 4.556], [7.484, 9.033, 5.816], [1.41, 8.51, 8.543], [10.812, 5.256, 7.316], [8.075, 0.979, 0.451], [2.511, 7.617, 1.994], [4.176, 9.152, 9.11], [10.969, 10.219, 6.593], [3.702, 3.464, 4.547], [3.408, 3.236, 1.885], [6.335, 10.305, 10.735], [3.78, 4.958, 8.712], [0.088, 10.27, 11.04], [9.281, 7.264, 6.944], [7.715, 3.635, 10.333], [5.331, 4.582, 10.731], [3.868, 1.684, 0.192], [7.95, 5.726, 5.788], [3.509, 5.597, 3.022], [6.836, 7.636, 1.974], [9.23, 0.529, 7.074]], "Si": [[7.212, 4.819, 4.656], [0.858, 7.402, 9.579], [7.768, 4.117, 8.779], [8.896, 1.548, 8.31], [3.021, 4.096, 3.229], [5.312, 0.765, 3.613], [5.263, 5.32, 9.247], [5.34, 8.332, 8.477], [7.617, 11.099, 10.414], [9.817, 6.232, 8.094], [6.724, 4.146, 0.362], [7.574, 1.669, 1.796], [2.516, 5.66, 7.97]]}}, "run_times": ["melt and quench on the learned potential PET-MAD-S 1.6 (with VASP's single points, to correct its pressure), 6 runs (99 to 102 atoms): 4,063 to 9,355 s each on 4 vCPUs (AMD EPYC, Intel Xeon).", "r²SCAN+rVV10 relaxation in VASP, 6 runs (99 to 102 atoms): 268 to 729 s each on 16 vCPUs (AMD EPYC, Intel Xeon).", "r²SCAN response to a field in VASP, 4 runs (99 to 102 atoms): 956 to 4,206 s each on 16 vCPUs (AMD EPYC, Intel Xeon).", "r²SCAN response to a field in VASP (again, by damped steps, as the Born charges had missed their sum rule), 3 runs (99 to 102 atoms): 1,601 to 2,351 s each on 16 vCPUs (AMD EPYC).", "r²SCAN+rVV10 force constants in VASP, 4 runs (99 to 102 atoms): 480 to 753 s each on 16 vCPUs (AMD EPYC, Intel Xeon).", "r²SCAN+rVV10 elastic constants in VASP, 6 runs (99 to 102 atoms): 873 to 1,437 s each on 16 vCPUs (AMD EPYC, Intel Xeon).", "HSE06 levels in VASP, 4 runs (99 to 102 atoms): 117 to 171 s each on 16 vCPUs (AMD EPYC, Intel Xeon).", "r²SCAN optical spectrum in VASP, 4 runs (99 to 102 atoms): 412 to 779 s each on 16 vCPUs (AMD EPYC)."]}